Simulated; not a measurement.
{"film": "amorphous In–Ga oxide (In:Ga = 1:2)", "defect": "one added H", "method": "Plane-wave PAW DFT in VASP 6.6.1, with the potentials In_d, Ga_d_GW, Zn, O and H, at 450 eV, in a periodic amorphous cell of about 72 metal atoms, made self-consistent at the one k-point (¼, ¼, ¼). Each run begins with a rough one in PBEsol, which in a charged cell gives a BRMIX warning, as it starts from neutral atoms. Every run is a single point at a structure that r²SCAN relaxed in our DFT code, in a cell that a learned potential had quenched. A defect's structure is a minimum from a search about one site. It needn't be the lowest there, nor its charge the stable one. The cell has one defect for about 100 O, and a uniform background cancels any charge. Its O are matched to the perfect film's by the least movement, which also names any vacant site, and a distance from the defect is from the nearest of that site and its H. r²SCAN and LAK are meta-GGAs, and HSE06 is a screened hybrid. A shift is a core electron's binding energy, as XPS sees it, less its element's mean in the perfect cell. An initial-state shift has no hole, and is that of the depth of r²SCAN's 1s level, for the metals too. A shift with the hole comes from the cost in total energy of taking an electron from one atom's O 1s, In 3d, Ga 2p or Zn 2p shell and out of the cell, while the valence electrons relax, without spin, and the atoms and the other core electrons are held. That cost less the 1s level's depth is set against its mean over eight O, or two atoms of that metal, drawn at random from the perfect cell, and the difference is added to the initial-state shift. A defect's cell is aligned with the perfect one on the levels of the half of the atoms that lie furthest from the defect. The atoms described are any hydroxyl's O, the nearest metal to any H on metal and, where electrons are trapped, the nearby metal or pair of metals whose spheres gain most s electrons in r²SCAN. Beside an H, those must also match the metals that hold the electrons in our DFT code. If that leaves no O or no metal, the most changed one is added, which is that within 4 Å whose 1s level the defect moves most, up or down. In, Ga and Zn count as bonded to O within 2.65, 2.35 and 2.5 Å, and to H within 2.45, 2.2 and 2.25, and H to O within 1.3.", "film's_making": "The film is modelled by 8 cubic, periodic and stoichiometric cells of 180 atoms, with no surface and no hydrogen of their own. A learned potential cooled each from a melt, at 10 K/ps from 1,900 to 700 K, at no pressure. r²SCAN relaxed the cells to zero pressure, though a cube keeps a shear stress of about 1 GPa, and aged them: it put a vacancy (neutral, and +2) or a proton at each O, or a hydride beside each metal atom, relaxed, undid that and relaxed again, and kept any form that was over 0.04 eV lower with no O–O or metal–metal bond. A wider search can still find lower ones. A sputtered or ALD film isn't made so, and its structure may differ.", "known_errors": "An initial-state shift can have the wrong sign beside a defect: in our first 450 or so defects, r²SCAN's hole added 0.4 to 1.0 eV at a hydroxyl, and took 0.3 to 1.0 eV from a metal with trapped electrons, 0.2 ± 0.1 from a hydride's metal and 0.1 ± 0.2 from an O beside a vacancy. Beside a charged defect that was alone, with no free carriers, the shifts would be roughly 0.2 eV higher for each positive charge and lower for each negative one, which can be 100% of them, and that isn't added. The few drawn atoms leave the zero of the shifts with a hole unsure by about 0.04 eV, or 8% of a shift of 0.5 eV. In five defects' cells, a cutoff of 600 eV or four k-points moved r²SCAN's shifts by at most 0.01 eV, or 2% of their mean size. Between gases, such shifts were within about 5% of those of PySCF with all electrons, though each metal had only two or three gases. No larger cell was tried, and no second code has repeated a film.", "lab_check": "Against hydroxyls' measured O 1s shifts in eight crystalline hydroxides and oxyhydroxides, r²SCAN's were 14% (0.16 eV) off on average, mostly too small, which passes our bar of 25%. LAK's and HSE06's were 12% off. In amorphous InGaZnO₄, ZnGa₂O₄ and ZnAl₂O₄, seven separations of O 1s from a metal's line, less the same in that metal's own oxide, were 92% (0.23 eV) off in r²SCAN, which misses that bar, though the sources themselves scatter by 0.1 to 0.3 eV. The shifts of metal–metal bonds in GaSe and InSe had the right sign and were 33% too small, but are too few for a test. No shift at a vacancy or a hydride was checked.", "series": "XPS shifts: added H atoms in amorphous In–Ga oxide (In:Ga = 1:2)", "cell": {"name": "cell 1, site 140", "atoms_with_no_defect": "In24 Ga48 O108", "side_Å": 13.02, "film's_density_g/cm³": 5.82}, "charge": "−1", "hydrogen_is": "a hydroxyl", "atoms_within_4_Å_of_the_defect_or_described_below,_by_their_numbers_in_this_cell,_xyz_in_Å": "H 180: 0.00 0.00 0.00; O 130: -0.82 0.18 -0.48; Ga 24: -1.30 -1.84 -0.66; O 179: -0.34 -2.24 0.89; O 140: 0.66 -1.87 -1.49; Ga 69: -2.26 0.67 0.96; O 169: -1.17 0.00 2.28; In 22: -0.30 1.78 -1.97; Ga 39: 0.02 1.35 2.60; O 125: 1.65 1.00 -2.25; O 176: 1.36 -0.11 2.69; In 5: 2.59 -0.72 -1.45; O 133: 2.96 0.77 0.13; O 121: -1.21 2.47 1.53; Ga 37: -0.36 -1.68 2.69; O 161: -2.91 -1.30 0.35; O 98: 2.70 -1.82 0.62; Ga 65: 2.93 -0.29 1.71; O 96: -3.30 1.24 -0.55; In 23: 1.20 -3.37 0.07; In 0: -0.39 3.76 -0.03; O 115: -2.55 -1.45 -2.41; O 111: -0.11 -0.86 -3.80; O 178: -2.10 1.31 -3.09", "about_this_form": ["A wider search in r²SCAN has since found a lower form at this site and charge.", "Its H is bonded as at charge +1, and metals nearby trap the two further electrons. Except in Ga-rich films with no In, such forms nearly always lie over their site's form at +1 in HSE06, even with the Fermi level at the conduction edge."], "atoms": [{"line": "O 1s of atom 130", "is": "a hydroxyl's O", "neighbours_(and_how_many_O_each_metal_has)": "Ga at 2.08 Å (6 O), Ga at 2.09 Å (6 O), In at 2.26 Å (4 O); H at 0.969 Å", "from_the_defect_Å": 0.97, "in_the_perfect_film": "Ga at 1.90 Å (5 O), Ga at 1.96 Å (6 O), In at 2.06 Å (5 O)", "moved_from_there_Å": 0.13, "initial-state_shift_in_r²SCAN_eV": 1.1, "of_which_the_change_from_the_perfect_film_eV": 1.51, "shift_with_the_hole_eV": {"r²SCAN": 1.68, "LAK": 1.79, "HSE06": 1.66}}, {"line": "In 3d of atom 22", "is": "a metal with a share of the trapped electrons", "neighbours": "O at 2.12, 2.17, 2.26 and 2.37 Å; nearest metal In at 2.77 Å", "from_the_defect_Å": 2.68, "in_the_perfect_film": "O at 2.03, 2.06, 2.11, 2.21 and 2.29 Å; nearest metal Ga at 2.86 Å", "moved_from_there_Å": 0.64, "s_electrons_gained_in_r²SCAN": 0.12, "initial-state_shift_in_r²SCAN_eV": 0.39, "of_which_the_change_from_the_perfect_film_eV": 0.45, "shift_with_the_hole_eV": {"r²SCAN": -0.09, "LAK": -0.1, "HSE06": -0.11}}, {"line": "In 3d of atom 0", "is": "a metal with a share of the trapped electrons", "neighbours": "O at 2.06, 2.18, 2.21 and 2.35 Å; nearest metal In at 2.77 Å", "from_the_defect_Å": 3.78, "in_the_perfect_film": "O at 2.05, 2.07, 2.15, 2.18 and 2.26 Å; nearest metal Ga at 3.18 Å", "moved_from_there_Å": 0.1, "s_electrons_gained_in_r²SCAN": 0.11, "initial-state_shift_in_r²SCAN_eV": 0.12, "of_which_the_change_from_the_perfect_film_eV": 0.23, "shift_with_the_hole_eV": {"r²SCAN": -0.33, "LAK": -0.39, "HSE06": -0.35}}], "other_atoms_within_4_Å": {"columns": "the atom (and its neighbours), its distance from the defect in Å, its initial-state shift in r²SCAN, and the change in that from the perfect film, in eV", "rows": ["Ga 24 (6 O, was 5 O) 2.35 0.06 0.30", "O 179 (InGa2) 2.43 -0.82 -0.04", "O 140 (In2Ga2) 2.49 -0.09 -0.22", "Ga 69 (6 O) 2.55 -0.10 0.28", "O 169 (Ga3) 2.56 -0.62 0.16", "Ga 39 (5 O) 2.93 -0.31 0.00", "O 125 (In2Ga2, was In2Ga) 2.96 -0.53 -0.16", "O 176 (InGa3, was InGa2) 3.02 0.00 -0.11", "In 5 (6 O, was 5 O) 3.06 0.44 0.19", "O 133 (InGa2) 3.06 0.13 -0.29", "O 121 (In2Ga2) 3.15 0.06 -0.06", "Ga 37 (6 O, was 5 O) 3.19 -0.57 0.09", "O 161 (In2Ga2) 3.21 0.16 0.20", "O 98 (In2Ga2) 3.31 -0.14 -0.30", "Ga 65 (4 O) 3.41 0.12 -0.14", "O 96 (InGa3) 3.57 -0.02 0.06", "In 23 (6 O, was 5 O) 3.58 -0.20 -0.18", "O 115 (In2Ga2, was In2Ga) 3.79 0.57 0.56", "O 111 (Ga3, was InGa3) 3.89 -0.05 -0.24", "O 178 (InGa2) 3.96 0.27 0.07"]}, "initial-state_shifts_in_r²SCAN_of_the_cell's_107_O_other_than_a_hydroxyl's": {"mean_change_from_the_perfect_film_of_the_13_within_4_Å_eV": -0.03, "greatest_eV": {"here": 0.75, "at_the_same_sites_in_the_perfect_film": 0.63}, "number_over_+0.8_eV": {"here": 0, "at_the_same_sites_in_the_perfect_film": 0}}, "rough_addition_to_the_shifts_beside_the_defect_if_it_were_alone,_with_no_background_or_free_carriers,_as_a_point_charge_in_the_film's_calculated_static_permittivity_eV": -0.2, "mean_seconds_for_one_hole_on_16_vCPUs,_with_the_last_two_starting_from_r²SCAN's_orbitals": {"the start in PBEsol": 245, "r²SCAN": 383, "LAK": 532, "HSE06": 2701}, "run_times": ["r²SCAN ground state, with core levels and field gradients, in VASP, 2 runs (180 to 181 atoms): 533 to 741 s each on 16 vCPUs (AMD EPYC).", "single points with a core hole in r²SCAN, then LAK, then HSE06, in VASP, 3 runs (181 atoms): 2,894 to 4,384 s each on 16 vCPUs (AMD EPYC).", "LAK ground state, with core levels and field gradients, in VASP (181 atoms): 936 s on 16 vCPUs (AMD EPYC).", "HSE06 ground state, with core levels and field gradients, in VASP (181 atoms): 3,255 s on 16 vCPUs (Intel Xeon)."]}